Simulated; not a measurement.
{"material": "amorphous As₃₇Se₆₃", "nominal_atomic_percent": {"As": 37.0, "Se": 63.0}, "how_its_cells_were_made": "A learned potential (a NEP) cooled 6 melts of about 100 atoms (starting temperature 1200 K) at 0.7 K/ps, under 0.3 GPa, and another, PET-MAD, annealed them. VASP, in r²SCAN+rVV10 without spin, then relaxed each glass's atoms and volume at 0 K. The melts were cooled under a load, which was chosen to bring six trial glasses near their measured densities. So fast a quench leaves more disorder than a real glass has, and the composition may really crystallise or unmix.", "cell": "Number 2 of 6. One cell's values scatter about the glass's.", "atoms_in_the_cell": {"As": 38, "Se": 64}, "structure": {"method": "A learned potential's quench, last relaxed in r²SCAN+rVV10 by our DFT code.", "cubic_cell_side_angstrom": 14.443, "positions_angstrom": {"As": [[0.59, 8.08, 5.6], [1.9, 2.2, 5.39], [13.66, 0.83, 12.48], [7.59, 12.12, 3.78], [6.81, 0.85, 10.65], [5.58, 9.09, 10.81], [0.71, 6.47, 13.01], [10.49, 14.26, 1.52], [3.16, 8.74, 13.09], [2.48, 0.89, 13.25], [8.46, 5.75, 7.58], [10.27, 4.18, 10.2], [14.06, 0.26, 7.75], [9.5, 2.15, 13.36], [4.63, 3.05, 11.49], [8.09, 7.73, 12.99], [9.07, 7.7, 10.69], [6.19, 6.36, 0.63], [1.46, 11.61, 3.1], [7.11, 4.05, 0.95], [9.32, 14.02, 8.45], [9.56, 9.89, 5.47], [12.86, 9.76, 7.83], [12.02, 10.51, 14.43], [3.92, 2.43, 8.01], [4.68, 11.43, 10.62], [9.54, 11.21, 11.92], [0.1, 5.53, 9.62], [4.81, 12.76, 1.57], [4.03, 4.25, 2.6], [9.84, 3.34, 2.13], [11.89, 6.31, 14.34], [6.16, 0.08, 6.53], [1.63, 11.96, 8.92], [12.42, 12.17, 8.26], [3.21, 8.62, 3.33], [4.32, 13.29, 3.99], [5.9, 7.75, 5.86]], "Se": [[2.65, 6.85, 11.62], [9.08, 7.59, 4.76], [0.94, 7.73, 3.24], [0.54, 2.46, 7.36], [0.66, 9.73, 8.68], [7.32, 13.21, 9.55], [12.98, 4.72, 1.44], [8.56, 0.03, 6.18], [2.85, 11.46, 1.09], [13.93, 5.91, 5.94], [5.48, 0.92, 4.32], [9.96, 5.23, 13.57], [1.2, 13.14, 6.82], [12.2, 9.18, 2.0], [0.93, 8.67, 14.02], [7.94, 4.6, 9.7], [6.33, 5.47, 6.51], [13.04, 6.53, 8.03], [13.4, 6.76, 11.31], [12.78, 13.75, 2.63], [13.47, 3.27, 12.32], [9.27, 3.77, 6.47], [0.61, 3.52, 3.86], [11.58, 4.52, 3.3], [11.06, 3.43, 7.97], [13.06, 11.77, 10.61], [3.38, 3.92, 6.17], [6.35, 6.09, 12.67], [10.12, 1.9, 11.05], [8.8, 14.22, 13.51], [9.66, 10.98, 3.3], [11.85, 13.12, 4.83], [1.27, 0.28, 11.27], [2.68, 10.78, 11.83], [2.79, 10.5, 4.8], [2.64, 3.27, 12.82], [6.32, 2.2, 7.65], [9.69, 10.97, 14.37], [7.95, 4.35, 3.2], [9.57, 1.16, 3.22], [3.72, 7.06, 5.08], [10.81, 9.32, 11.2], [2.01, 13.9, 3.56], [3.86, 6.11, 1.02], [6.54, 0.06, 12.94], [12.54, 0.64, 5.84], [10.6, 7.59, 1.42], [13.38, 3.33, 9.97], [6.27, 10.92, 2.16], [3.94, 4.28, 9.51], [13.39, 12.32, 0.74], [0.42, 0.99, 0.11], [11.31, 12.91, 11.65], [5.17, 2.7, 1.19], [10.08, 11.73, 8.25], [4.38, 0.76, 10.65], [7.36, 10.81, 5.82], [7.02, 7.8, 3.71], [13.15, 9.63, 5.41], [3.86, 11.27, 8.33], [11.54, 1.57, 0.17], [1.98, 3.15, 2.0], [7.52, 8.97, 9.34], [6.66, 9.74, 12.82]]}}, "density": {"method": "The volume that VASP's r²SCAN+rVV10 gave after the learned potential's quench.", "known_error": "It was about 4% under the measured density in 32 chalcogenide glasses and films.", "g_per_cm3": 4.35}, "thermal_conductivity": {"method": "Calculated by the harmonic theory of Allen and Feldman, in r²SCAN+rVV10 without spin, by our plane-wave PAW DFT code. That relaxed the cell's atoms again at its volume, to 0.003 eV/Å, and found its force constants by perturbation theory, at 300 eV and Γ. They were interpolated to 4×4×4 wavevectors, with the long-ranged forces of the Born charges. A mode's diffusivity sums its couplings to the others by the heat flux, and we gave that sum's delta function a Gaussian's standard deviation of 0.37 meV, which is four spacings of the lower half of the modes. The modes have Bose–Einstein statistics, and the structure is frozen at every temperature. Anharmonicity, the long free paths of sound waves, any electrons' heat and a film's interfaces are left out.", "known_error": "It usually reads low, and it failed its check on changes. For about 35 chalcogenide glasses and films at room temperature, it gave a median of about 0.75 of the measured value, and 0.6 to 1.15 for eight in ten. Most bulk selenides read about 0.7, as did Ge₂Sb₂Te₅, the best-measured film, while one laboratory's films and two Te-rich glasses mostly read high. It followed the changes among bulk Ge–Ga–Se glasses, but among like tellurides it did worse than assuming none. Other temperatures are unchecked, and many such glasses soften or crystallise below 600 K.", "at_300_k_w_per_m_k": 0.141, "along_x_y_and_z_at_300_k_w_per_m_k": [0.157, 0.133, 0.133], "by_temperature_w_per_m_k": {"100 K": 0.126, "150 K": 0.135, "200 K": 0.138, "250 K": 0.14, "300 K": 0.141, "400 K": 0.142, "500 K": 0.143, "600 K": 0.143}}, "dielectric_response": {"method": "Perturbation theory in r²SCAN+rVV10 by our DFT code, on one shifted k-point, with the ions' part from the harmonic modes at Γ. One soft mode can dominate that part in a cell.", "known_error": "These weren't checked against measurements, and defect levels in a quenched cell's gap can inflate them. In 99 chalcogenide cells the electronic constant was a median 6% above that of a method in VASP, and the static one 9%.", "electronic_dielectric_constant": 8.17, "static_dielectric_constant": 11.2, "mean_born_charges_e": {"As": 1.59, "Se": -0.95}}, "run_times": ["r²SCAN+rVV10 relaxation, perturbation theory with a field and Allen–Feldman sums in our DFT code (102 atoms): 1,207 s on 16 vCPUs (AMD EPYC)."]}